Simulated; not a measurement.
{"fragment": "CH3CH2CH3", "formula": "C3H8", "face": "Mo₅Si₃(110)", "about": "Part of a network of reactions for the thermal atomic layer deposition of Mo5Si3 on itself. The slab was cut from the crystal at rev-vdW-DF2's lattice (a = 9.661, c = 4.905 Å), and is 6.8 Å thick, with its lowest 39% of atoms held and Si outermost. In rev-vdW-DF2 it had the lowest surface energy of 18 endings of 3 low-index faces that aren't polar, each in its smallest cell, at chemical potentials midway between those of the film's equilibria with its two neighbouring solids. In rev-vdW-DF2's tests of this slab with Cl, CO and an adatom, a finer k-mesh than the energies' moved an energy of adsorption by up to 0.01 eV (0.7%), a wider cell (where the site was the same) by 0.010 eV (0.5%), and more held layers by 0.11 eV (5.8%), where the percentages are of those energies' mean size.", "method": "Plane-wave PAW DFT. rev-vdW-DF2 made the structures and vibrations, from starts that learned potentials proposed, and r²SCAN+rVV10, optB88-vdW and RPBE are single points on those structures. optB88-vdW is close kin to rev-vdW-DF2, so their agreement shows little, and RPBE has no dispersion, so it binds large fragments too weakly. A star marks what is adsorbed. Each fragment is alone in its cell on a clean face, where a film that grows is crowded and rough. Energies are electronic, with no zero-point energy unless they say so. The slab is Mo30Si24, with its lowest 21 atoms held, in a cell of 1.01 nm² by 25 Å, with a dipole correction. Its k-mesh is 2×2 shifted for structures and 3×3 for energies, which are extrapolated from a Gaussian smearing of 0.2 eV. Each energy had a search for lower electronic states. rev-vdW-DF2's also tested for a magnet, and the other methods have spin only where it found one. Free molecules and solids were relaxed in rev-vdW-DF2 too, in cells and meshes of their own, and each method has one cutoff for them and the slab. Atoms count as bonded within 1.22 times the sum of their covalent radii plus 0.1 Å, and hollows of different stacking aren't told apart. Wavenumbers are with the slab held still, so by the reduced mass the stretch of a bond to one of its atoms is too low, by up to about half where that atom is much the lighter.", "search": "The learned potential PET-MAD relaxed 112 starts, which were made by docking it at random sites. It then tried 64 changes to the lowest. Another learned potential relaxed 144 more starts. DFT relaxed 5 of the proposed structures.", "known_errors": ["Against 9 binding energies of H, O and small molecules on Ru, Rh and Ir, derived from measurements, the mean absolute error was 0.33 eV (29% of the mean size) in rev-vdW-DF2, 0.49 (43%) in r²SCAN+rVV10, 0.33 (29%) in optB88-vdW and 0.29 (25%) in RPBE. In rev-vdW-DF2, all of them were too strong. RPBE's error is mostly that of NH₃ and two alkanes, which it binds too weakly or not at all. In rev-vdW-DF2, 7 differences between them of over 0.2 eV (0.61 on average) were 25% off, and 100% had the right sign. So rev-vdW-DF2 missed our pass mark (0.2 eV and 25%, with differences under 50% off and 85% right in sign). Trends between faces are barely tested. No measured case had a halogen, a precursor or a large ligand, or was on Mo or a compound.", "A random 75 early fragments were searched again, about three times as hard and from another seed. In rev-vdW-DF2 that found a state over 0.1 eV lower (3% of a mean formation energy) in 6 of them, by at most 0.8 eV. The larger ones among them had had about 50 to 65 starts on PET-MAD, where later ones have 112."], "adsorption_energy_eV": {"reaction": "CH3CH2CH3(g) → CH3CH2CH3*", "rev-vdW-DF2": -0.33, "r²SCAN+rVV10": -0.35, "optB88-vdW": -0.41, "RPBE": 0.17, "range": "0.58 eV, 184% of their mean size (0.08 eV without RPBE)", "signs": "differ, but only by RPBE's"}, "formation_energy_eV": {"reaction": "3 CH4(g) → CH3CH2CH3* + 2 H2(g)", "rev-vdW-DF2": 1.0, "r²SCAN+rVV10": 1.16, "optB88-vdW": 0.92, "RPBE": 1.77, "range": "0.85 eV, 70% of their mean size (0.24 eV without RPBE)", "signs": "agree"}, "desorption": {"about": "Whole, by detailed balance with an ideal gas, assuming that every collision sticks with no barrier, on 15 sites a nm². It may react sooner. The adsorbate's atoms vibrate harmonically on a rigid slab, with imaginary modes and those under 50 cm⁻¹ raised to that, which understates the entropy of what is loosely bound.", "°C": [200, 300, 400], "rev-vdW-DF2_zero_point_change_on_adsorbing_eV": 0.01, "free_energy_of_adsorption_at_10_Pa_eV": {"rev-vdW-DF2": [0.73, 0.94, 1.15], "r²SCAN+rVV10": [0.72, 0.93, 1.13], "optB88-vdW": [0.65, 0.86, 1.07]}, "log10_rate_constant_per_s": {"rev-vdW-DF2": [11.9, 12.3, 12.6], "r²SCAN+rVV10": [11.7, 12.2, 12.5], "optB88-vdW": [11.0, 11.6, 12.0], "range": [0.9, 0.7, 0.6]}, "unbound_at_this_structure_or_too_weakly_bound_for_a_rate_in": ["RPBE"]}, "in_rev-vdW-DF2": {"bonded": "no bond to the slab", "bonds_to_the_slab_Å": "none, and the nearest contact is 3.10 Å", "own_bonds_Å": {"C1–C5": 1.53, "C5–C8": 1.53}, "bader_charge_e": -0.05, "bader_charges_e": {"C1": 0.02, "C5": 0.06, "C8": 0.02}, "work_function_eV": {"clean": 4.92, "with_it": 4.84}, "largest_move_of_a_slab_atom_Å": 0.01, "wavenumbers_cm-1": "32 41 52 63 76 85 226 277 365 722 860 879 901 1040 1140 1166 1265 1313 1348 1367 1425 1428 1436 1447 1452 2897 2914 2918 2936 2973 2982 2995 2997", "structure_Å": "C1 0.00 0.00 2.96; H2 0.70 -0.83 2.81; H3 0.24 0.47 3.93; H4 0.19 0.75 2.17; C5 -1.45 -0.47 2.91; H6 -1.63 -1.22 3.70; H7 -1.64 -0.98 1.95; C8 -2.44 0.68 3.07; H9 -2.32 1.43 2.27; H10 -3.49 0.33 3.04; H11 -2.29 1.20 4.03"}, "run_times": ["a search for a fragment's poses with the learned potential PET-MAD (65 atoms): 400 s on 16 vCPUs (AMD EPYC).", "relaxations with a learned potential, and not DFT (65 atoms): 22 s on one shared H100.", "rev-vdW-DF2 relaxation of a slab, 6 runs (54 to 65 atoms): 20 to 411 s each on 16 vCPUs (AMD EPYC).", "rev-vdW-DF2 single point on a slab, with a search for lower electronic states, 3 runs (54 to 65 atoms): 17 to 615 s each on 16 vCPUs (AMD EPYC, Intel Xeon).", "r²SCAN+rVV10 single point on a slab, with a search for lower electronic states, 2 runs (54 to 65 atoms): 51 to 65 s each on 16 vCPUs (AMD EPYC).", "optB88-vdW single point on a slab, with a search for lower electronic states, 2 runs (54 to 65 atoms): 37 to 41 s each on 16 vCPUs (AMD EPYC, Intel Xeon).", "RPBE single point on a slab, with a search for lower electronic states, 2 runs (54 to 65 atoms): 26 to 41 s each on 16 vCPUs (AMD EPYC, Intel Xeon).", "rev-vdW-DF2 force constants of an adsorbate by finite differences in the DFT code, 2 runs (65 atoms): 395 to 1,654 s each on 16 vCPUs (AMD EPYC, Intel Xeon)."]}